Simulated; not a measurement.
{"formula": "Y2AlSi", "space_group": "P2_1/m", "property": "orbital make-up of the electronic states", "method": {"name": "r²SCAN, with Löwdin's projections of the states", "program": "our DFT code", "known_error": "In our tests on 61 crystals, our DFT code and VASP agreed within 0.05 eV on a centre and 1 point on a share nine times in ten, but another choice of orbitals often changes a share by 10 to 60% of itself, and typically moves a centre by 0.1 eV, or by 0.3 for an early metal's d and 0.7 for a metal's p."}, "notes": ["Our DFT code projects the states on free atoms' orbitals, made orthogonal by Löwdin's method, and our own script averages over energy, so counts and shares are approximate.", "A shell's centre is the mean energy of the middle 80% of its filled states, over all its element's atoms, and its marks are the means around their 10% and 90% points. Its count includes its share of the bonds, so a formally empty shell has one too.", "Energies are from the Fermi level, and states are counted down to −17 eV. A shell may have gaps between its marks, so its centre is a mean and needn't be a level. Weight in a distant band can pull a mark far out, and the centre too.", "Densities of states are of both spins, and are converged to about 5%, except beside narrow peaks and in dips. Those at the Fermi level are averaged over about 0.1 eV, so beside a steep edge they take in its tail.", "The rest of the states lies in shells that aren't named, such as most elements' outer s, or in no orbital, as between the atoms. Most metals' empty p shells aren't projected on, so their neighbours' counts and shares take in part of that weight.", "The d shell of Y is wide enough to take in part of the neighbours' states, so its weight in the filled states and at the Fermi level can be too high."], "caution": "The crystal's structure or ground state is in some doubt; see the notes after the results.", "values": {"filled_shells": {"Y 4d": {"electrons_per_atom": 2.1, "centre_eV": -1.66, "lower_mark_eV": -5.5, "upper_mark_eV": -0.3}, "Al 3p": {"electrons_per_atom": 2.3, "centre_eV": -2.15, "lower_mark_eV": -6.6, "upper_mark_eV": -0.6}, "Si 3p": {"electrons_per_atom": 3.1, "centre_eV": -2.53, "lower_mark_eV": -5.0, "upper_mark_eV": -1.1}}, "states_at_the_fermi_level_per_eV_per_atom": 0.35, "mean_states_per_eV_per_atom_in_ranges_from_the_fermi_level": {"−1.5 to 0 eV": 0.69, "−0.3 to 0 eV": 0.55, "0 to 0.3 eV": 0.38, "0 to 1.5 eV": 0.49}, "shares_at_the_fermi_level_percent": {"Y 4d": 74, "Al 3p": 13, "Si 3p": 8, "the rest": 6}, "states_at_the_fermi_level_per_eV_per_atom_of_its_element": {"Y 4d": 0.52, "Al 3p": 0.18, "Si 3p": 0.11}}, "structure": {"cell": {"a": 5.853, "b": 3.978, "c": 8.486, "beta": 107.92}, "sites": [["Y", "2e", 0.2031, 0.25, 0.4239], ["Y", "2e", 0.7194, 0.25, 0.9338], ["Al", "2e", 0.639, 0.25, 0.2854], ["Si", "2e", 0.1443, 0.25, 0.7886]], "relaxed_in": "r²SCAN", "starting_structure": "a calculated one from the Alexandria database"}, "ground_state": {"method": "r²SCAN", "program": "our DFT code", "energy_above_hull_meV_per_atom": 5, "magnetic_order": "antiferromagnetic"}, "notes_on_the_results": {"notes": ["Within 1.5 eV of the Fermi level the density of states, per eV and atom and averaged over about 0.1 eV, is highest (1.08) at −0.95 eV. It stays above half of that from −2.58 to −0.68 eV, which reaches beyond those 1.5 eV. Within 1.5 eV of the Fermi level it is lowest (0.32) at the upper end of that range.", "The remaining notes are on the crystal's structure and ground state.", "The crystal lies 5 meV per atom above another structure of this formula, one built by analogy with a form of Pr₂AlSi, in space group Amm2.", "Only some starts reach its moments, and DFT often gives such a metal moments that the real one lacks, so this one's may not be real."]}, "run_times": {"this_property": ["Our DFT code, r²SCAN single point with density of states (16 atoms, 180 k-points, 816-point k-mesh for the density of states, spin-polarised): 47 s on 16 vCPUs (AMD EPYC)."]}}